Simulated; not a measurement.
{"formula": "C3H5N5O3Zn", "space_group": "Cc", "property": "spin–orbit splittings at the band edges", "method": {"name": "r²SCAN with spin–orbit coupling", "program": "dft", "known_error": "In our tests on 11 semiconductors with no atom heavier than tellurium, r²SCAN's split-off energies were typically 5% under the measured ones (in Carrier and Wei, arXiv:cond-mat/0403409), while its gaps are usually too narrow, and its spin splittings have had only one test against measurement (Sakano et al., arXiv:1205.3005)."}, "notes": ["The bands, and so the gap, were made self-consistent with spin–orbit coupling, with no atom moved.", "Coordinates of k are in the reciprocal axes of the conventional cell.", "The remaining notes are on the crystal's structure and ground state.", "The gap in r²SCAN+rVV10 is typically 20 to 30% too narrow, by our tests."], "values": {"r²SCAN_gap_without_the_coupling_eV": 5.06, "r²SCAN_gap_with_the_coupling_eV": 5.06, "valence_top_at": "near k = (1, 0, −0.42)", "conduction_bottom_at": "zone-boundary point k = (0, 1, 0)", "valence_spin_splitting_meV": 2, "conduction_spin_splitting_meV": 0, "conduction_spin_splitting_coefficient_α_eV_Å": "under 0.05"}, "structure": {"cell": {"a": 9.452, "b": 9.374, "c": 7.844, "beta": 113.2}, "sites": [["Zn", "4a", 0.0001, 0.0876, -0.0004], ["C", "4a", 0.0308, 0.3573, 0.8279], ["C", "4a", 0.2758, 0.2197, 0.2597], ["C", "4a", 0.3125, 0.0143, 0.6742], ["O", "4a", 0.1713, 0.3396, 0.89], ["O", "4a", 0.1874, 0.3143, 0.2716], ["O", "4a", 0.2642, 0.1327, 0.6071], ["N", "4a", 0.2169, 0.0934, 0.175], ["N", "4a", 0.3651, 0.4183, 0.6506], ["N", "4a", 0.4309, 0.2451, 0.3338], ["N", "4a", 0.4461, 0.4035, 0.8494], ["N", "4a", 0.4678, 0.0137, 0.2503], ["H", "4a", 0.0417, 0.4348, 0.2476], ["H", "4a", 0.0444, 0.1535, 0.3749], ["H", "4a", 0.2961, 0.3303, 0.6046], ["H", "4a", 0.2962, 0.4936, 0.125], ["H", "4a", 0.3753, 0.347, 0.8951]], "relaxed_in": "r²SCAN+rVV10", "starting_structure": "a measured one from the Crystallography Open Database"}, "ground_state": {"method": "r²SCAN+rVV10", "program": "dft", "energy_above_hull_meV_per_atom": 60, "magnetic_order": "none"}, "notes_on_the_results": {"notes": ["Without the coupling, neither edge is a threefold level that lies clear of the other bands, so no split-off energy is given.", "Spins at the valence edge: the band's two branches lie 1.9 meV apart. The edge lies 0.073 Å⁻¹ from the zone-boundary point k = (1, 0, −0.5), where time reversal makes them meet, and under 1 meV higher than the band there. At that point the level is fourfold, or nearly, so no one linear coefficient describes it.", "Spins at the conduction edge: the band's two branches lie within 1 meV of each other. Near the zone-boundary point k = (0, 1, 0) they have no splitting that is linear in k, or one with a coefficient under 0.05 eV Å."]}, "run_times": {"this_property": ["r²SCAN single point (34 atoms, 36 k-points): 18 s on 4 vCPUs (AMD EPYC).", "r²SCAN single point (34 atoms, 128 k-points): 17 s on 16 vCPUs (AMD EPYC).", "r²SCAN single point with band energies, 2 runs (34 atoms, 36 k-points): 12 s (bands at 37 k-points) and 22 s (bands at 78 k-points) on 16 vCPUs (AMD EPYC).", "r²SCAN+SOC single point with band energies (34 atoms, 36 k-points, with a search for the band edges over many further k-points): 74 s on 16 vCPUs (AMD EPYC).", "Together these used 35 vCPU-minutes."]}}